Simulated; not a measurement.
{"formula": "Sc6CoPt5", "space_group": "Cmmm", "property": "orbital make-up of the electronic states", "method": {"name": "r²SCAN, with Löwdin's projections of the states", "program": "our DFT code", "known_error": "In our tests on 61 crystals, our DFT code and VASP agreed within 0.05 eV on a centre and 1 point on a share nine times in ten, but another choice of orbitals often changes a share by 10 to 60% of itself, and typically moves a centre by 0.1 eV, or by 0.3 for an early metal's d and 0.7 for a metal's p."}, "notes": ["Our DFT code projects the states on free atoms' orbitals, made orthogonal by Löwdin's method, and our own script averages over energy, so counts and shares are approximate.", "A shell's centre is the mean energy of the middle 80% of its filled states, over all its element's atoms, and its marks are the means around their 10% and 90% points. Its count includes its share of the bonds, so a formally empty shell has one too.", "Energies are from the Fermi level, and states are counted down to −12 eV, or −17 for Sc 3d. A shell may have gaps between its marks, so its centre is a mean and needn't be a level. Weight in a distant band can pull a mark far out, and the centre too.", "Densities of states are of both spins, and are converged to about 5%, except beside narrow peaks and in dips. Those at the Fermi level are averaged over about 0.1 eV, so beside a steep edge they take in its tail.", "The rest of the states lies in shells that aren't named, such as most elements' outer s, or in no orbital, as between the atoms. Most metals' empty p shells aren't projected on, so their neighbours' counts and shares take in part of that weight.", "The d shell of Sc is wide enough to take in part of the neighbours' states, so its weight in the filled states and at the Fermi level can be too high.", "These states are calculated without spin–orbit coupling, which would split Pt 5d.", "The remaining notes are on the crystal's structure and ground state.", "r²SCAN puts the magnetic metals Cr, Fe and Co too low in energy beside many of their compounds, so one that has been made can seem unstable, most of all where that element is among its competing phases.", "r²SCAN can give a metal moments that are too large, or that the real one lacks, and can choose the wrong order."], "structure": {"cell": {"a": 4.617, "b": 13.871, "c": 6.533}, "sites": [["Sc", "4k", 0, 0, 0.2478], ["Sc", "8n", 0, 0.335, 0.2484], ["Co", "2b", 0.5, 0, 0], ["Pt", "2c", 0.5, 0, 0.5], ["Pt", "4i", 0, 0.1634, 0], ["Pt", "4j", 0, 0.1704, 0.5]], "relaxed_in": "r²SCAN", "starting_structure": "a calculated one from the Alexandria database"}, "values": {"filled_shells": {"Sc 3d": {"electrons_per_atom": 1.8, "centre_eV": -2.86, "lower_mark_eV": -5.1, "upper_mark_eV": -0.5}, "Co 3d": {"electrons_per_atom": 7.8, "centre_eV": -2.2, "lower_mark_eV": -3.7, "upper_mark_eV": -1.3}, "Pt 5d": {"electrons_per_atom": 9.0, "centre_eV": -3.9, "lower_mark_eV": -5.0, "upper_mark_eV": -2.4}}, "states_at_the_fermi_level_per_eV_per_atom": 0.43, "mean_states_per_eV_per_atom_in_ranges_from_the_fermi_level": {"−1.5 to 0 eV": 0.54, "−0.3 to 0 eV": 0.4, "0 to 0.3 eV": 0.47, "0 to 1.5 eV": 0.92}, "shares_at_the_fermi_level_percent": {"Sc 3d": 42, "Pt 5d": 20, "Co 3d": 3, "the rest": 35}, "states_at_the_fermi_level_per_eV_per_atom_of_its_element": {"Sc 3d": 0.37, "Co 3d": 0.15, "Pt 5d": 0.21}}, "ground_state": {"method": "r²SCAN", "program": "our DFT code", "energy_above_hull_meV_per_atom": 3, "magnetic_order": "antiferromagnetic"}, "notes_on_the_results": {"notes": ["Within 1.5 eV of the Fermi level the density of states, per eV and atom and averaged over about 0.1 eV, is highest (1.55) at the upper end of that range. Within 1.5 eV of the Fermi level it is lowest (0.36) at −0.85 eV."]}, "run_times": {"this_property": ["Our DFT code, r²SCAN single point with density of states (24 atoms, 144 k-points, 700-point k-mesh for the density of states, spin-polarised): 2.5 min on 16 vCPUs (AMD EPYC)."]}}